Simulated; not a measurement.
{"formula": "AgSiF5", "space_group": "C2/c", "property": "electric field gradients and quadrupole couplings", "method": {"name": "r²SCAN", "program": "dft", "known_error": "In our tests on 74 crystals, 83 quadrupole couplings of various elements lay typically 10% from the measured ones, and within 25% four times in five, though small ones can be far off."}, "notes": ["The gradients are for atoms at rest. Vzz is the tensor's principal value of largest size. A site's number counts its element's sites in the structure's order.", "The remaining notes are on the crystal's structure and ground state.", "r²SCAN puts Cu's and Ag's filled d levels too high, so such a compound's gap is typically 1 to 2 eV too narrow, and can close."], "structure": {"cell": {"a": 8.318, "b": 9.614, "c": 6.024, "beta": 126.26}, "sites": [["Ag", "4e", 0, 0.1259, 0.25], ["Si", "4c", 0.25, 0.25, 0], ["F", "4e", 0, 0.6926, 0.25], ["F", "8f", 0.1702, 0.095, 0.0164], ["F", "8f", 0.236, 0.3051, 0.2495]], "relaxed_in": "r²SCAN", "starting_structure": "a calculated one from the Alexandria database"}, "values": {"sites": {"Ag": {"Vzz_1e21_V_per_m2": -1.26, "asymmetry": 0.28, "Vzz_axis": "along c"}, "Si": {"Vzz_1e21_V_per_m2": 5.88, "asymmetry": 0.03}, "F1": {"Vzz_1e21_V_per_m2": 16.9, "asymmetry": 0.21}, "F2": {"Vzz_1e21_V_per_m2": 12.7, "asymmetry": 0.13}, "F3": {"Vzz_1e21_V_per_m2": 12.3, "asymmetry": 0.27}}}, "ground_state": {"method": "r²SCAN", "program": "dft", "energy_above_hull_meV_per_atom": 20, "magnetic_order": "none"}, "notes_on_the_results": {"notes": ["By Löwdin's projections, Ag's d orbitals hold 9.99 electrons, and dxy + dx²−y² − (dxz + dyz)/2 − dz² is 0.00, with z along the axis of Vzz. These counts move charge from anions to cations, so they compare only between sites with like neighbours, and to about 0.03 electron. A positive imbalance makes Vzz more positive, but uneven p orbitals, which aren't counted, often outweigh it."]}, "run_times": {"this_property": ["r²SCAN single point with electric field gradients (14 atoms, 192 k-points): 17 s on 4 vCPUs (AMD EPYC).", "r²SCAN single point (14 atoms, 192 k-points): 26 s on 4 vCPUs (AMD EPYC).", "Together these used 2.9 vCPU-minutes."]}}